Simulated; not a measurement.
{"formula": "Er3CoGaS7", "space_group": "P6_3", "property": "magnetic ordering temperature, exchange couplings and magnons", "method": {"name": "r²SCAN linear response, with a classical Monte Carlo", "program": "Our DFT code and UppASD 6.0.2", "known_error": "On insulators it came within a fifth of the measured ordering temperature for 10 of 16 in our first test, but within a quarter for only 3 of 11 in a second, where it gave 0.5 to 5 times the measured one."}, "notes": ["These values belong to the calculated collinear order, which may well not be the real one, and another order would have others.", "The spins are turned slightly, with all the electrons free to relax, and the energy is mapped on E = −Σ J e·e over pairs of unit vectors, so a positive J favours parallel spins.", "The response is on a k-mesh of 18 points, with 972 empty bands and a smearing of 0.05 eV.", "The model leaves out anisotropy, which can hold a collinear order against a small gain.", "The Curie–Weiss temperature is much rougher than an ordering temperature, and can have the wrong sign where couplings compete.", "A coupling's neighbours are the number of such pairs that an atom of its first site has, on average.", "With the same couplings, quantum spins S would have mean-field and Curie–Weiss temperatures (S + 1)/S times as large as these classical ones.", "An element's sites are numbered as they come in the structure.", "The remaining notes are on the crystal's structure and ground state.", "Er is calculated as trivalent, with its 4f electrons held in the core, so their moment and levels are left out. Its PAW file is pslibrary's, regenerated with an added f projector that was set by agreement with VASP.", "r²SCAN can choose the wrong magnetic order, or give one to a crystal that really has none."], "caution": "Some of these results are doubtful; see the notes after them.", "structure": {"cell": {"a": 9.509, "c": 6.121}, "sites": [["Er", "6c", 0.1554, 0.3774, 0], ["Co", "2a", 0, 0, 0.33], ["Ga", "2b", "1/3", "2/3", 0.4274], ["S", "2b", "1/3", "2/3", 0.7937], ["S", "6c", 0.0876, 0.5679, 0.2667], ["S", "6c", 0.1043, 0.2372, 0.5948]], "relaxed_in": "r²SCAN", "starting_structure": "a calculated one from the Materials Project"}, "values": {"neel_temperature_without_4f_moments_K": null, "mean_field_temperature_without_4f_moments_K": null, "curie_weiss_temperature_without_4f_moments_K": 57, "model_keeps_the_order": false, "magnon_bandwidth_meV": null, "mean_spins_with_what_they_induce_μB": {"Co": 2.99}, "chief_couplings": [{"pair": "Co–Co", "distance_Å": 3.06, "neighbours": 1, "spins": "parallel", "J_meV": 7.36}, {"pair": "Co–Co", "distance_Å": 3.06, "neighbours": 1, "spins": "parallel", "J_meV": 4.89}, {"pair": "Co–Co", "distance_Å": 6.12, "neighbours": 2, "spins": "parallel", "J_meV": 1.63}, {"pair": "Co–Co", "distance_Å": 9.99, "neighbours": 12, "spins": "33% opposed", "J_meV": {"from": -0.09, "to": 0.02}}]}, "ground_state": {"method": "r²SCAN", "program": "our DFT code", "energy_above_hull_meV_per_atom": 37, "magnetic_order_without_4f_moments": "antiferromagnetic", "kind_of_order_is_decided_in_this_method": false}, "notes_on_the_results": {"notes": ["In this calculation it is an insulator. The moment on S3 (0.11 μB) counts as induced, and not as a spin. The 4f spins of Er are left out, since those electrons are held in the core. So these results are for the other spins alone. In the real crystal the 4f spins couple to those, which can change the order, its temperature and its magnons, most where the other spins' own couplings are weak.", "All of one atom's couplings add up to: Co +15.4 meV. In such a sum each counts as positive where it favours this order. The model fades them out between 7 and 14 Å, and each sum is of the faded ones, though the chief couplings are given whole. Pairs that the crystal's symmetry relates have different couplings in this order, which no Heisenberg model on a rigid lattice would give. One cause may be that the order strains the cell, so that the pairs' lengths differ from those listed by up to 0.06 Å. The couplings are therefore averaged, and then add up to: Co +15.3 meV. In the model, parallel spins lie 0.21 meV per spin above this order, with the structure held.", "Cooled in UppASD, the model ends in a spiral or canted state, 0.27 meV per spin below this order. That gain is 3.4% of the cooled state's energy. In that state the Co–Co pairs at 9.51 Å that are parallel in this order have a mean cosine of −0.50, and the Co–Co pairs at 9.99 Å that are parallel in this order have a mean cosine of −0.50. That is for the averaged couplings. With those that were calculated, a small turn lowers this order's energy.", "In a classical Monte Carlo (UppASD) the cooled state orders at 11 K, against 61 K in mean field. Since that state isn't the collinear order that was calculated, neither of its temperatures is given as a value. In one direction its order has next to no stiffness, since its layers or chains are hardly coupled or since couplings cancel, and a lone layer or chain of such spins never quite orders. So the Monte Carlo's figure is only an estimate: the temperature at which the order spreads across the finite sample that was simulated, or across one of its layers. Whether and where the real crystal orders would depend on its anisotropy and on quantum fluctuations, which are left out.", "In our tests this response put near neighbours' couplings up to about 4 meV too far in favour of the order that it started from. With couplings as weak as these, that can decide whether the order is stable, and raise its temperature and its magnons' energies and speeds.", "The remaining notes are on the crystal's structure and ground state.", "The magnetic order is undecided, since the states that were compared may fill their orbitals differently.", "In its magnetic order, a distortion shifts atoms by up to 0.03 Å, which is averaged out in the structure that is given.", "Without a U, the gap in r²SCAN of a compound with moments on an open d shell can be several times too narrow."]}, "run_times": {"this_property": ["Our DFT code, r²SCAN single point (96 atoms, 15 k-points, spin-polarised, light settings): 2.6 min on 16 vCPUs (AMD EPYC).", "Our DFT code, r²SCAN single point with exchange couplings (96 atoms, 18 k-points, spin-polarised): 2.0 h on 32 vCPUs (Intel Xeon).", "UppASD, classical Heisenberg Monte Carlo temperature scan with the model's ground state (8 spins and 200 couplings per cell, supercells of some thousands of spins): 43 s on 16 vCPUs (Intel Xeon).", "Together these used 66 vCPU-hours."]}}